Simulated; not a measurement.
{"formula": "Au2PdGa", "space_group": "P4/mmm", "property": "electric field gradients and quadrupole couplings", "method": {"name": "r²SCAN", "program": "our DFT code", "known_error": "These runs use's own PAW data, which differ from the ground state's."}, "notes": ["The gradients are for atoms at rest. Vzz is the tensor's principal value of largest size. A coupling is the size of eQVzz/h, for the isotope's tabulated quadrupole moment Q (Stone, IAEA, INDC(NDS)-0833, 2021).", "Spin–orbit coupling is left out, which can move the gradients at and beside Au. In our tests it moved some heavy elements' by next to nothing, and Bi's in Bi₂Se₃ by over half."], "caution": "Some of these results are doubtful; see the notes after them.", "structure": {"cell": {"a": 4.023, "c": 3.993}, "sites": [["Au", "2e", 0, 0.5, 0.5], ["Pd", "1a", 0, 0, 0], ["Ga", "1c", 0.5, 0.5, 0]], "relaxed_in": "r²SCAN", "starting_structure": "a calculated one from the Alexandria database"}, "values": {"sites": {"Au": {"Vzz_1e21_V_per_m2": -15.3, "asymmetry": 0.05, "Vzz_axis": "at right angles to c", "isotope": "197Au", "quadrupole_coupling_size_MHz": 202, "highest_NQR_line_MHz": 101}, "Pd": {"Vzz_1e21_V_per_m2": -6.08, "asymmetry": 0.0, "isotope": "105Pd", "quadrupole_coupling_size_MHz": 97.0, "highest_NQR_line_MHz": 29.1}, "Ga": {"Vzz_1e21_V_per_m2": 1.41, "asymmetry": 0.0, "isotope": "69Ga", "quadrupole_coupling_size_MHz": 5.84, "highest_NQR_line_MHz": 2.92}}}, "ground_state": {"method": "r²SCAN", "program": "our DFT code", "energy_above_hull_meV_per_atom": 98, "magnetic_order": "none"}, "notes_on_the_results": {"notes": ["Among the atoms of Au, Vzz lies along 2 different directions.", "By Löwdin's projections in our DFT code, Au's d orbitals hold 9.67 electrons, and dxy + dx²−y² − (dxz + dyz)/2 − dz² is −0.03, with z along the axis of Vzz. These counts move charge from anions to cations, so they compare only between sites with like neighbours, and to about 0.03 electron. A positive imbalance makes Vzz more positive, but uneven p orbitals, which aren't counted, often outweigh it.", "The gradient at Pd is what is left of large parts that cancel. In our repeats of gradients over 0.3 × 10²¹ V/m² that passed our other checks, our DFT code's and VASP's sizes differed by over a quarter at 3 of 36 sites of Pd.", "The gradient at Au is less sure than the known error says. Those of linear gold(I) were 11 to 38% too small, and those of square-planar gold(III) up to 1.9 mm/s off, most of all where the measured one is near zero.", "At Pd and Ga, a coarser mesh of k-points may change the gradient by up to a quarter, or by 0.04 × 10²¹ V/m² where it is small.", "The remaining notes are on the crystal's structure and ground state.", "Another structure of this formula, one from Alexandria in space group Fmmm, lies 50 meV per atom below the crystal."]}, "run_times": {"this_property": ["Our DFT code, r²SCAN single point with electric field gradients (4 atoms, 14,896 k-points): 47 s on 4 vCPUs (Intel Xeon).", "Our DFT code, r²SCAN single point with electric field gradients on a coarser k-mesh as a check (4 atoms, 6,000 k-points): 40 s on 4 vCPUs (Intel Xeon).", "Our DFT code, r²SCAN single point (4 atoms, 3,168 k-points): 33 s on 4 vCPUs (Intel Xeon).", "Together these used 8.0 vCPU-minutes."]}}